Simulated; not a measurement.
{"molecule": "Ru(allyl)Br(CO)3", "what": "The cross section and rate for the ionisation of (allyl)bromotricarbonylruthenium by electrons, with its polarisability, in the gas", "formula": "C6H5BrO3Ru", "ligands": {"allyl": "allyl", "CO": "carbonyl"}, "about": "Each species is calculated as one molecule in vacuum, in its lowest form found. Molecules are chosen to fill series, and some have never been made.", "series": ["The ions of Ru(allyl)(CO)3X, in the gas", "The ions of Ru(allyl)Br(CO)ₙ, in the gas"], "method": {"structure": "The lowest form found of the neutral, a singlet, from starts that the learned potential OrbMol-v2 proposed. It was relaxed in ωB97X-D3(BJ), in PySCF.", "cross_section": "The binary-encounter-Bethe (BEB) model of Kim and Rudd (Phys. Rev. A 50, 3954), a formula with no fitted constant, on the binding and kinetic energies of Hartree–Fock orbitals from PySCF 2.15.1. Those are in def2-TZVP. The level with the largest share (88%) of the orbital that ωB97X-D3(BJ)'s ion lacks is moved to ωB97M-V's vertical ionisation energy, as is any that lies above that, and the others keep Hartree–Fock's energies, which are often too deep. The rates depend strongly on those levels, so they're rougher than the peak. It's the total over all the ions that a collision gives, but leaves out excitation followed by autoionisation. Orbitals of like energies are listed together. Atoms beyond Ne have that basis uncontracted, and SBKJC core potentials, after Huo and Kim (Chem. Phys. Lett. 319, 576). Ionisation from those cores is left out.", "on_G₀W₀'s_levels": "The same sum, on ωB97X-D3(BJ)'s orbitals in that basis, with their binding energies from PySCF's G₀W₀ (density-fitted, by analytic continuation), and with no level moved. Each estimates a band of the photoelectron spectrum, without spin–orbit coupling, though beyond about 20 eV a real band often breaks up into satellites. Levels that DFT puts deeper than 40 eV only keep DFT's energies, and are marked so. A level's make-up is Löwdin's, in the free atoms' orbitals.", "dipole_and_polarisability": "ωB97M-V without its VV10 term, in PySCF, with all electrons in x2c-TZVPPall and diffuse functions. The polarisability is the electronic part alone, from the dipole in small static fields."}, "checks_against_measurements": ["On 1 measured peak cross section of a transition metal's compound, BEB on Hartree–Fock's levels is off by 0.30 Å² (2.0%), but that is too few to judge. BEB on G₀W₀'s levels is off by 9.7%.", "The rates, and the cross sections away from the peak, aren't checked.", "On 23 measured first photoelectron bands of transition metals' compounds (mostly closed shells), G₀W₀ is off by a mean of 0.25 eV (2.6%) and at most 0.7 eV, which passes the limit of 5% that was set beforehand. Their deeper levels aren't checked.", "On 16 measured polarisabilities (of hydrides, halides, three metallocenes and OsO4), ωB97M-V is off by a mean of 0.31 Å³ (3.6%), which passes the limit of 6% that was set beforehand, as do its trends. It had no case like this one, so this counts as unchecked."], "vertical_ionisation_energy_eV": {"ωB97M-V": 8.82, "PBE0-D3(BJ)": 8.77, "r²SCAN-D4": 8.76, "B2GP-PLYP-D3(BJ)": 8.88}, "Hartree–Fock_orbitals_[binding_eV,kinetic_eV,electrons]": [[9.5, 26.3, 2, "moved to the ionisation energy"], [9.6, 23.4, 2], [10.3, 32.8, 2], [10.7, 24.9, 2], [11.6, 53.2, 2], [12.7, 58.0, 4], [12.9, 40.0, 2], [15.2, 32.4, 4], [16.9, 32.8, 2], [17.9, 54.0, 6], [18.1, 44.8, 2], [18.4, 50.5, 6], [18.7, 50.3, 2], [19.0, 39.1, 2], [19.2, 46.9, 2], [21.5, 33.9, 2], [22.6, 69.1, 4], [23.0, 66.4, 2], [25.8, 38.0, 2], [26.1, 13.7, 2], [30.3, 39.4, 2], [41.9, 77.8, 6], [61.7, 59.7, 6], [89.1, 37.3, 2], [308.6, 436.1, 12], [562.8, 794.4, 6]], "BEB_cross_section_Å²": {"10 eV": 0.303, "12 eV": 1.45, "15 eV": 3.74, "20 eV": 7.79, "30 eV": 14.9, "50 eV": 21.2, "70 eV": 22.8, "100 eV": 22.6, "200 eV": 18.5, "500 eV": 11.2, "1000 eV": 6.86}, "its_peak": {"eV": 80, "Å²": 23.0}, "BEB_rate_coefficient_for_Maxwellian_electrons_m³_per_s": {"kT = 2 eV": {"value": 7.1e-16, "with_the_methods'_highest_and_lowest_ionisation_energies": [7e-16, 7.3e-16]}, "kT = 3 eV": {"value": 5.1e-15, "with_the_methods'_highest_and_lowest_ionisation_energies": [5.1e-15, 5.2e-15]}, "kT = 5 eV": {"value": 3.1e-14, "with_the_methods'_highest_and_lowest_ionisation_energies": [3e-14, 3.1e-14]}, "kT = 10 eV": {"value": 1.5e-13, "with_the_methods'_highest_and_lowest_ionisation_energies": [1.5e-13, 1.5e-13]}}, "on_G₀W₀'s_levels": {"G₀W₀_levels_[binding_eV,kinetic_eV,electrons,make-up]": [[9.0, 26.1, 4, "82% Br 4p"], [9.8, 41.7, 2, "53% C 2p, 26% Ru 4d"], [9.9, 58.2, 2, "64% Ru 4d"], [10.0, 30.9, 2, "66% Br 4p"], [10.7, 53.2, 4, "60% Ru 4d"], [12.0, 34.9, 2, "71% C 2p"], [14.0, 33.4, 4, "60% C 2p, 28% H 1s"], [15.3, 33.8, 2, "65% C 2p, 22% H 1s"], [16.2, 53.9, 12, "52% O 2p, 27% C 2p"], [16.3, 46.9, 2, "38% O 2p, 37% C 2p"], [16.6, 51.4, 4, "50% O 2p, 32% C 2p"], [17.1, 34.3, 2, "53% C 2p"], [19.2, 45.7, 2, "24% C 2p, 24% C 2s"], [19.4, 57.5, 2, "32% O 2p, 24% C 2s"], [19.5, 65.7, 4, "42% O 2p, 24% C 2s"], [22.3, 14.0, 2, "90% Br 4s"], [22.4, 39.1, 2, "48% C 2s, 25% C 2p"], [25.9, 40.2, 2, "65% C 2s"], [35.4, 79.0, 6, "57% O 2s"], [54.6, 60.1, 6, "98% Ru 4p", "DFT's"], [78.1, 37.5, 2, "93% Ru 4s", "DFT's"], [282.3, 435.4, 12, "99% C 1s", "DFT's"], [525.9, 793.7, 6, "100% O 1s", "DFT's"]], "BEB_cross_section_Å²": {"10 eV": 0.439, "12 eV": 2.14, "15 eV": 4.98, "20 eV": 10.3, "30 eV": 18.6, "50 eV": 25.4, "70 eV": 27.0, "100 eV": 26.5, "200 eV": 21.4, "500 eV": 12.8, "1000 eV": 7.81}, "its_peak": {"eV": 76, "Å²": 27.0}, "BEB_rate_coefficient_for_Maxwellian_electrons_m³_per_s": {"kT = 2 eV": 1e-15, "kT = 3 eV": 7e-15, "kT = 5 eV": 4e-14, "kT = 10 eV": 1.9e-13}, "agreement": "Its first level, at 8.94 eV, is within 1% of ωB97M-V's vertical ionisation energy without its spin–orbit shift. Its peak is 18% above that on Hartree–Fock's levels, and its rate at kT = 3 eV is 36% above theirs."}, "in_ωB97M-V": {"dipole_moment_D": 4.39, "mean_polarisability_Å³": 20.3}, "atoms_in_ωB97X-D3(BJ)_Å": "Ru 0.000 0.000 0.000; C -1.674 1.226 -0.809; C -0.906 0.722 -1.885; C -0.622 -0.655 -2.035; H -2.536 0.669 -0.438; H -1.702 2.310 -0.669; H -0.289 1.434 -2.447; H 0.116 -0.942 -2.789; H -1.379 -1.404 -1.791; Br -1.818 -1.576 0.868; C 1.153 -1.523 0.342; O 1.797 -2.439 0.525; C 1.431 1.118 -0.499; O 2.312 1.787 -0.780; C -0.099 0.725 1.797; O -0.202 1.149 2.844", "run_times": ["ωB97X-D3(BJ) relaxations of a neutral species, with its vibrations, and its single points in four functionals and with spin–orbit coupling, and its ions at that structure, its Hartree–Fock orbitals and its dipole in small fields, in PySCF (16 atoms): 1,759 s on 16 vCPUs (Intel Xeon).", "ωB97X-D3(BJ) single points of a neutral and its cation, with the neutral's Hartree–Fock orbitals and G0W0 levels, in PySCF (16 atoms): 383 s on 16 vCPUs (Intel Xeon)."]}